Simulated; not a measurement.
{"material": "amorphous Si₂Y₂O₇ on monolayer WSe₂", "family": "amorphous insulators on monolayer channels", "design": {"channel": "WSe2", "host": "Y", "guest": "Si", "share": 0.5, "nitrogen": 0}, "what": "one periodic stack of amorphous Si₂Y₂O₇ and monolayer WSe₂, with two interfaces", "formula": "W12Y24H8O88Se24Si24", "method": "A stack is periodic, with one perfect trigonal prismatic sheet of 12 formula units between the two faces of a film of the insulator. The film was melted and quenched alone by the learned potential PET-MAD, with every mass set to 25 u, and four hydrogens on each face, which extra anions balance (two H₂O in an oxide). Restraints kept it within 21 Å, the anions apart, and each hydrogen on an anion near its face. That potential, with D3's dispersion, laid the sheet on the film and set the stack's height. Then r²SCAN+rVV10 relaxed its atoms for up to about eight steps at Γ, and r²SCAN at one other k-point lined up the sheet and the film's middle by the potentials at their atoms. The insulator's edges are medians over 6 cells of the glass alone, which PET-MAD quenched and r²SCAN relaxed. They are from PBE0 with 1/ε∞ of exact exchange, in one snapshot of PET-MAD's zero-point and 300 K vibrations. The sheet is cut from the 2H crystal, as r²SCAN+rVV10 relaxes that. Its edges are the free sheet's in HSE06, each moved as spin–orbit coupling moves r²SCAN's. The code is our DFT code, but for the crystal, the spin–orbit shifts and the glass's ε∞, which are VASP's.", "check_against_measurements": {"summary": "This method failed its check, against 20 barriers for holes by photoemission on MoS₂ and WS₂ of one or more layers. A change of insulator was 1.31 eV off (root mean square), where 0.5 was allowed and predicting no change gives 1.28. The values were 1.0 eV off, and the worst, one each of TiO₂ and ZnO, 2.5 eV. Three changes of channel on silica were 0.95 eV off, against 0.57. Six conduction edges by internal photoemission were from 0.4 eV too low to 1.4 eV too high. These figures are from before hydrogen was tethered to the anions in the melt. The channel's gap, which the barrier for electrons subtracts, is unchecked, as are the density, the permittivity and the bonds.", "properties": {}}, "caveats": ["The barriers rest on the dipoles of the film's faces, which the potential and the assumed amount of hydrogen set, and the standard errors leave that out. The potential feels no long-range field, and nothing keeps a film unpolarised. So a stack's barriers are for the film's middle, between faces whose own can differ by 2 eV. An insulator that is grown on a sheet may meet it quite differently, and its screening of the sheet's gap isn't included.", "A stack has a gap if r²SCAN gives it over 0.3 eV at its one k-point. The others are averaged in, and the mean is unsound if they are the majority.", "By our own rule, a cell is partly crystallised if its cations' strongest Bragg peak is over half a perfect crystal's. Glassy ones have 0.15 to 0.4 of it, and some lie between.", "The hybrid's gaps of these glasses can miss those of real films by about 2 eV either way. Silica's is 9.9 eV against a measured 8.9 (Afanas'ev and Stesmans, 2000).", "The quick quench leaves defects in some films, such as molecules of water, or silicon with under four anions."], "against_photoemission": "This very pair wasn't compared. In the check's SiO₂ on multilayer WSe₂, the insulator's conduction edge over the channel's valence edge is 0.41 eV below one group's measured value. This design may miss by another amount.", "this_stack": {"electron_barrier_ev": 1.65, "hole_barrier_ev": 3.882, "r2scan_gap_at_one_k_point_ev": 2.204}, "mean_of_all_stacks": {"electron_barrier_ev": 1.952, "hole_barrier_ev": 3.581, "percent_with_a_gap": 100.0}, "partly_crystallised": false, "strongest_bragg_peak_of_the_cations": 0.235, "closest_pair_across_without_hydrogen": {"atoms": "Se–O", "angstrom": 2.89}, "hydrogens_on_no_anion": 0, "oxygens_with_two_or_more_hydrogens": 0, "silicons_with_under_four_anions": 0, "quench_ps": 14.1, "structure_from_learned_potential": {"lattice_angstrom": [[11.424, 0.0, 0.0], [-5.712, 9.894, 0.0], [0.0, 0.0, 26.279]], "sites_fractional": [["W", 0.1698, 0.6671, 0.0733], ["Se", 0.8377, 0.3346, 0.0102], ["Se", 0.8377, 0.3339, 0.1371], ["W", 0.3361, 0.9993, 0.073], ["Se", 0.0034, 0.6669, 0.01], ["Se", 0.0047, 0.6686, 0.1371], ["W", 0.1713, 0.1678, 0.0724], ["Se", 0.8372, 0.8338, 0.01], ["Se", 0.8377, 0.8345, 0.1369], ["W", 0.338, 0.5022, 0.0723], ["Se", 0.0035, 0.1675, 0.01], ["Se", 0.006, 0.1681, 0.1361], ["W", 0.5046, 0.8335, 0.0734], ["Se", 0.1698, 0.501, 0.0095], ["Se", 0.1721, 0.5014, 0.1361], ["W", 0.5048, 0.3353, 0.0727], ["Se", 0.1704, 0.0, 0.0094], ["Se", 0.1711, 0.0015, 0.1358], ["W", 0.6712, 0.6675, 0.0737], ["Se", 0.3383, 0.3348, 0.009], ["Se", 0.3373, 0.3365, 0.1344], ["W", 0.8371, 0.0004, 0.0734], ["Se", 0.5061, 0.6684, 0.0098], ["Se", 0.5033, 0.6662, 0.1368], ["W", 0.6724, 0.1665, 0.0734], ["Se", 0.3374, 0.8334, 0.0103], ["Se", 0.3372, 0.8337, 0.1364], ["W", 0.8376, 0.5016, 0.0739], ["Se", 0.5046, 0.166, 0.0107], ["Se", 0.5047, 0.1667, 0.135], ["W", 0.0037, 0.8339, 0.0732], ["Se", 0.6721, 0.5016, 0.01], ["Se", 0.6697, 0.5001, 0.1368], ["W", 0.0043, 0.3345, 0.0733], ["Se", 0.671, 0.0, 0.0099], ["Se", 0.6701, 0.9996, 0.137], ["O", 0.8511, 0.5376, 0.4812], ["O", 0.1697, 0.8603, 0.3565], ["O", 0.8036, 0.0819, 0.6519], ["O", 0.3381, 0.9731, 0.5688], ["Si", 0.5209, 0.1665, 0.6637], ["O", 0.636, 0.2054, 0.6208], ["O", 0.7389, 0.8405, 0.5596], ["Y", 0.7902, 0.4393, 0.6766], ["O", 0.4258, 0.9989, 0.6646], ["O", 0.493, 0.4247, 0.8311], ["Si", 0.847, 0.1617, 0.7049], ["O", 0.1173, 0.048, 0.2614], ["O", 0.5145, 0.2474, 0.391], ["Si", 0.3781, 0.4312, 0.2758], ["O", 0.5468, 0.3803, 0.5748], ["Y", 0.5706, 0.0717, 0.5479], ["O", 0.6139, 0.8965, 0.3958], ["O", 0.4159, 0.2297, 0.6561], ["O", 0.3446, 0.0692, 0.3012], ["O", 0.0147, 0.6101, 0.6754], ["Si", 0.1153, 0.1824, 0.7126], ["O", 0.0511, 0.3276, 0.3156], ["O", 0.8402, 0.0445, 0.3598], ["Y", 0.4553, 0.4182, 0.3911], ["O", 0.4321, 0.9317, 0.3502], ["Y", 0.6483, 0.9945, 0.3142], ["Y", 0.7883, 0.6667, 0.4211], ["O", 0.0549, 0.6759, 0.541], ["O", 0.4391, 0.67, 0.8125], ["Si", 0.4642, 0.8042, 0.8464], ["Si", 0.2013, 0.7753, 0.8185], ["Y", 0.4647, 0.3242, 0.7499], ["Y", 0.022, 0.4632, 0.801], ["Si", 0.8899, 0.569, 0.5417], ["O", 0.821, 0.9033, 0.4508], ["Si", 0.0313, 0.8918, 0.6694], ["O", 0.571, 0.314, 0.9001], ["O", 0.6187, 0.9178, 0.8477], ["Si", 0.1452, 0.3738, 0.4662], ["O", 0.4698, 0.6568, 0.5534], ["Si", 0.7635, 0.9121, 0.3962], ["Si", 0.0097, 0.674, 0.7307], ["O", 0.8578, 0.4547, 0.5854], ["O", 0.6508, 0.5065, 0.7038], ["O", 0.1687, 0.5852, 0.3585], ["Y", 0.1841, 0.0752, 0.827], ["O", 0.3663, 0.8528, 0.8194], ["O", 0.3698, 0.204, 0.219], ["O", 0.156, 0.7224, 0.7572], ["O", 0.3977, 0.7148, 0.7128], ["Y", 0.2964, 0.6354, 0.2841], ["O", 0.5952, 0.2447, 0.7149], ["Y", 0.4497, 0.8983, 0.4341], ["O", 0.7273, 0.215, 0.3081], ["O", 0.8684, 0.7424, 0.2652], ["O", 0.2858, 0.4662, 0.2409], ["Y", 0.5934, 0.8977, 0.6806], ["Si", 0.4429, 0.2805, 0.8642], ["O", 0.9775, 0.1706, 0.737], ["O", 0.7205, 0.065, 0.7419], ["Si", 0.3055, 0.9193, 0.3189], ["Si", 0.5674, 0.5827, 0.6905], ["Si", 0.8591, 0.8048, 0.5735], ["Si", 0.2992, 0.9, 0.6242], ["O", 0.0262, 0.2001, 0.5846], ["O", 0.4008, 0.2805, 0.4683], ["O", 0.2823, 0.024, 0.4351], ["O", 0.4061, 0.7461, 0.9034], ["O", 0.5505, 0.7889, 0.2807], ["Si", 0.4324, 0.1723, 0.4421], ["O", 0.8926, 0.3189, 0.6906], ["Si", 0.1637, 0.3148, 0.6083], ["O", 0.4212, 0.1881, 0.8135], ["O", 0.2954, 0.3122, 0.5856], ["Y", 0.0089, 0.6685, 0.2961], ["O", 0.6488, 0.513, 0.3567], ["Y", 0.9084, 0.0547, 0.5131], ["O", 0.5223, 0.4648, 0.2525], ["O", 0.079, 0.4656, 0.4853], ["Si", 0.3737, 0.6067, 0.7579], ["Si", 0.4362, 0.3507, 0.6162], ["Y", 0.6483, 0.6648, 0.2958], ["O", 0.2108, 0.5028, 0.7554], ["O", 0.9376, 0.3921, 0.391], ["O", 0.1352, 0.6351, 0.8498], ["O", 0.8073, 0.6496, 0.5584], ["O", 0.9109, 0.6046, 0.3725], ["O", 0.8619, 0.1024, 0.2566], ["O", 0.0709, 0.0438, 0.6825], ["O", 0.279, 0.7503, 0.6194], ["O", 0.9597, 0.0027, 0.8312], ["O", 0.7584, 0.7883, 0.3633], ["O", 0.781, 0.1431, 0.5361], ["O", 0.1626, 0.8963, 0.6436], ["O", 0.4128, 0.5285, 0.3271], ["Y", 0.1938, 0.584, 0.6742], ["Y", 0.7376, 0.3734, 0.3579], ["O", 0.1722, 0.304, 0.6708], ["O", 0.2953, 0.2134, 0.8887], ["O", 0.9892, 0.8033, 0.7218], ["O", 0.4626, 0.4875, 0.6457], ["O", 0.0676, 0.2182, 0.4787], ["Y", 0.9048, 0.3302, 0.258], ["Y", 0.4782, 0.474, 0.517], ["O", 0.2976, 0.2751, 0.3025], ["O", 0.5555, 0.8871, 0.505], ["Si", 0.1383, 0.9431, 0.401], ["O", 0.1623, 0.4584, 0.6032], ["O", 0.0956, 0.043, 0.3789], ["Y", 0.8088, 0.0729, 0.8184], ["O", 0.0676, 0.5377, 0.2592], ["O", 0.5805, 0.5626, 0.4494], ["O", 0.6418, 0.7398, 0.6814], ["O", 0.81, 0.4665, 0.2764], ["Y", 0.0299, 0.1253, 0.3186], ["O", 0.2489, 0.8054, 0.2757], ["O", 0.2914, 0.4646, 0.4934], ["O", 0.9899, 0.9136, 0.5414], ["O", 0.8949, 0.5396, 0.7591], ["O", 0.9048, 0.2772, 0.8332], ["Si", 0.2761, 0.1399, 0.2691], ["O", 0.228, 0.2065, 0.7546], ["O", 0.0406, 0.8232, 0.4406], ["O", 0.1486, 0.8777, 0.8306], ["O", 0.4578, 0.5297, 0.7396], ["Si", 0.5812, 0.8145, 0.554], ["O", 0.5087, 0.1023, 0.4715], ["O", 0.9009, 0.8235, 0.6329], ["O", 0.2581, 0.7614, 0.4732], ["Y", 0.8773, 0.2681, 0.5977], ["Y", 0.2477, 0.6177, 0.5359], ["Y", 0.161, 0.8828, 0.5134], ["O", 0.5632, 0.9012, 0.5994], ["Y", 0.0437, 0.6036, 0.4335], ["Si", 0.0784, 0.42, 0.3656], ["O", 0.1701, 0.3825, 0.4039], ["H", 0.4471, 0.2951, 0.2252], ["H", 0.7299, 0.459, 0.2607], ["H", 0.866, 0.0613, 0.2252], ["H", 0.9223, 0.8351, 0.2539], ["H", 0.5547, 0.2543, 0.9285], ["H", 0.3086, 0.6898, 0.9029], ["H", 0.9198, 0.9063, 0.8355], ["H", 0.4951, 0.5052, 0.8435]]}, "structure_after_r2scan": {"lattice_angstrom": [[11.424, 0.0, 0.0], [-5.712, 9.894, 0.0], [0.0, 0.0, 26.279]], "sites_fractional": [["W", 0.2076, 0.6999, 0.0731], ["Se", 0.8756, 0.3673, 0.0103], ["Se", 0.8753, 0.3653, 0.1374], ["W", 0.3737, 0.0318, 0.0735], ["Se", 0.0402, 0.6988, 0.0097], ["Se", 0.0423, 0.7009, 0.1374], ["W", 0.2089, 0.1999, 0.0729], ["Se", 0.8743, 0.8663, 0.0099], ["Se", 0.8753, 0.867, 0.137], ["W", 0.3751, 0.5344, 0.0725], ["Se", 0.0421, 0.2002, 0.0096], ["Se", 0.0434, 0.2005, 0.137], ["W", 0.5413, 0.8657, 0.0731], ["Se", 0.2075, 0.5333, 0.0092], ["Se", 0.2095, 0.5349, 0.1365], ["W", 0.5419, 0.3674, 0.0734], ["Se", 0.2081, 0.0325, 0.0093], ["Se", 0.2071, 0.0319, 0.1362], ["W", 0.7079, 0.6995, 0.0737], ["Se", 0.3756, 0.367, 0.0091], ["Se", 0.3745, 0.369, 0.1356], ["W", 0.8754, 0.0338, 0.0733], ["Se", 0.5431, 0.7005, 0.0094], ["Se", 0.5404, 0.699, 0.1371], ["W", 0.7094, 0.1989, 0.0733], ["Se", 0.3747, 0.8663, 0.0096], ["Se", 0.3746, 0.8657, 0.137], ["W", 0.8749, 0.5338, 0.0741], ["Se", 0.5417, 0.1987, 0.0109], ["Se", 0.5426, 0.1993, 0.1363], ["W", 0.0414, 0.866, 0.0731], ["Se", 0.7092, 0.5339, 0.0101], ["Se", 0.7075, 0.533, 0.1376], ["W", 0.0428, 0.367, 0.0734], ["Se", 0.7086, 0.0326, 0.0095], ["Se", 0.7073, 0.0317, 0.1368], ["O", 0.843, 0.5289, 0.4811], ["O", 0.1619, 0.854, 0.3564], ["O", 0.7934, 0.0729, 0.6531], ["O", 0.3283, 0.9652, 0.5697], ["Si", 0.5111, 0.154, 0.6656], ["O", 0.6294, 0.1973, 0.6238], ["O", 0.728, 0.8335, 0.5604], ["Y", 0.7781, 0.4265, 0.6789], ["O", 0.4153, 0.9867, 0.6656], ["O", 0.4719, 0.4242, 0.8277], ["Si", 0.8365, 0.1497, 0.7068], ["O", 0.1166, 0.0493, 0.2597], ["O", 0.5075, 0.2421, 0.3909], ["Si", 0.3737, 0.4287, 0.2762], ["O", 0.5238, 0.3421, 0.5678], ["Y", 0.5603, 0.0696, 0.5482], ["O", 0.608, 0.8963, 0.3972], ["O", 0.4065, 0.2164, 0.6558], ["O", 0.3381, 0.0643, 0.3014], ["O", 0.0005, 0.5998, 0.676], ["Si", 0.1048, 0.1692, 0.7125], ["O", 0.0472, 0.322, 0.3158], ["O", 0.834, 0.0394, 0.3599], ["Y", 0.4477, 0.4136, 0.3905], ["O", 0.4231, 0.9243, 0.3504], ["Y", 0.6415, 0.9911, 0.3149], ["Y", 0.7798, 0.6611, 0.4212], ["O", 0.0426, 0.6702, 0.5423], ["O", 0.431, 0.6478, 0.8091], ["Si", 0.4543, 0.7796, 0.845], ["Si", 0.1947, 0.7632, 0.8183], ["Y", 0.4512, 0.312, 0.7504], ["Y", 0.0068, 0.4477, 0.8017], ["Si", 0.8787, 0.5604, 0.5417], ["O", 0.8135, 0.8997, 0.4516], ["Si", 0.0191, 0.8799, 0.6692], ["O", 0.5569, 0.3358, 0.9014], ["O", 0.609, 0.8921, 0.8466], ["Si", 0.1378, 0.3671, 0.4669], ["O", 0.4597, 0.6521, 0.5535], ["Si", 0.7563, 0.9086, 0.3969], ["Si", 0.9979, 0.6646, 0.7315], ["O", 0.8462, 0.4465, 0.5859], ["O", 0.6384, 0.4936, 0.7046], ["O", 0.1657, 0.5801, 0.3602], ["Y", 0.1747, 0.0658, 0.8295], ["O", 0.3588, 0.8306, 0.8178], ["O", 0.3734, 0.2052, 0.2195], ["O", 0.1456, 0.7147, 0.7568], ["O", 0.3848, 0.7034, 0.7115], ["Y", 0.2905, 0.6316, 0.285], ["O", 0.5814, 0.2307, 0.7175], ["Y", 0.4401, 0.8926, 0.4345], ["O", 0.722, 0.2112, 0.3089], ["O", 0.8608, 0.7399, 0.2659], ["O", 0.2805, 0.4629, 0.2416], ["Y", 0.5837, 0.8855, 0.6811], ["Si", 0.4277, 0.2881, 0.8648], ["O", 0.9683, 0.1584, 0.7377], ["O", 0.7108, 0.0496, 0.7434], ["Si", 0.2978, 0.914, 0.3188], ["Si", 0.5552, 0.5663, 0.6861], ["Si", 0.8465, 0.7945, 0.573], ["Si", 0.2889, 0.8902, 0.6246], ["O", 0.0135, 0.1897, 0.5862], ["O", 0.3895, 0.2764, 0.4664], ["O", 0.2732, 0.0186, 0.4347], ["O", 0.395, 0.7168, 0.9011], ["O", 0.5441, 0.786, 0.2816], ["Si", 0.4226, 0.1675, 0.4417], ["O", 0.8813, 0.3076, 0.6939], ["Si", 0.1532, 0.303, 0.6092], ["O", 0.4132, 0.1885, 0.8171], ["O", 0.2804, 0.2938, 0.5857], ["Y", 0.0014, 0.6652, 0.2957], ["O", 0.6427, 0.5094, 0.3574], ["Y", 0.8978, 0.0484, 0.5141], ["O", 0.5192, 0.4646, 0.2535], ["O", 0.0715, 0.4594, 0.4855], ["Si", 0.3596, 0.5904, 0.7546], ["Si", 0.4249, 0.3281, 0.6121], ["Y", 0.6425, 0.6633, 0.296], ["O", 0.1961, 0.4912, 0.754], ["O", 0.9322, 0.3881, 0.3899], ["O", 0.1239, 0.6218, 0.8487], ["O", 0.7912, 0.6386, 0.5569], ["O", 0.9036, 0.6005, 0.3722], ["O", 0.8553, 0.0965, 0.2572], ["O", 0.0565, 0.0319, 0.681], ["O", 0.2669, 0.7399, 0.6192], ["O", 0.9495, 0.9877, 0.8324], ["O", 0.7477, 0.7826, 0.3647], ["O", 0.7706, 0.1375, 0.5372], ["O", 0.1527, 0.8862, 0.6449], ["O", 0.407, 0.5256, 0.3276], ["Y", 0.1791, 0.5743, 0.6738], ["Y", 0.7303, 0.3696, 0.3575], ["O", 0.1649, 0.293, 0.6716], ["O", 0.2784, 0.2176, 0.8878], ["O", 0.977, 0.7936, 0.7222], ["O", 0.4699, 0.4766, 0.6368], ["O", 0.0588, 0.2116, 0.4802], ["Y", 0.8993, 0.3259, 0.2588], ["Y", 0.4715, 0.4687, 0.517], ["O", 0.2966, 0.273, 0.303], ["O", 0.546, 0.8843, 0.506], ["Si", 0.1294, 0.9364, 0.4007], ["O", 0.1546, 0.4481, 0.604], ["O", 0.0849, 0.0347, 0.3781], ["Y", 0.7981, 0.0566, 0.8206], ["O", 0.0614, 0.5325, 0.2619], ["O", 0.5723, 0.558, 0.4497], ["O", 0.6275, 0.7244, 0.6793], ["O", 0.8034, 0.4624, 0.2763], ["Y", 0.0224, 0.1182, 0.317], ["O", 0.2412, 0.8006, 0.2754], ["O", 0.2834, 0.4578, 0.4947], ["O", 0.9781, 0.9039, 0.5415], ["O", 0.8833, 0.5303, 0.7599], ["O", 0.8927, 0.2614, 0.8332], ["Si", 0.2752, 0.1394, 0.2685], ["O", 0.2159, 0.1891, 0.7546], ["O", 0.0323, 0.8167, 0.4406], ["O", 0.152, 0.8725, 0.8321], ["O", 0.434, 0.5079, 0.7315], ["Si", 0.5708, 0.8099, 0.5546], ["O", 0.4974, 0.0975, 0.4722], ["O", 0.8892, 0.8085, 0.6325], ["O", 0.2483, 0.7552, 0.4745], ["Y", 0.8663, 0.2592, 0.599], ["Y", 0.2392, 0.6111, 0.536], ["Y", 0.1511, 0.8754, 0.5135], ["O", 0.5536, 0.8959, 0.6005], ["Y", 0.0359, 0.5972, 0.4326], ["Si", 0.0739, 0.4145, 0.3658], ["O", 0.1634, 0.3756, 0.4048], ["H", 0.4488, 0.2973, 0.226], ["H", 0.7254, 0.4571, 0.2595], ["H", 0.854, 0.0531, 0.2256], ["H", 0.91, 0.8238, 0.2472], ["H", 0.5513, 0.2774, 0.929], ["H", 0.2972, 0.663, 0.9016], ["H", 0.9073, 0.8917, 0.8385], ["H", 0.4718, 0.5073, 0.8353]]}, "definitions": "The barrier for holes is the channel's valence edge less the insulator's, and that for electrons is the insulator's conduction edge less the channel's. By our own rule, the glass's valence edge passes over one filled level for every 20 anions, which in oxides usually puts it 0.2 to 0.7 eV under the highest, and with nitrogen can put it further. Its conduction edge passes over up to as many empty levels that are spread over fewer than ten atoms.", "run_times": ["r²SCAN and HSE06 on the channel in our DFT code, 2 runs (3 to 12 atoms): 24 to 45 s each on 16 vCPUs (AMD EPYC, Intel Xeon).", "melt, quench and vibrations of the glass with PET-MAD, 6 runs (110 atoms): 1,613 to 2,934 s each on 4 vCPUs (AMD EPYC).", "r²SCAN relaxation of the glass in our DFT code, 6 runs (110 atoms): 93 to 789 s each on 16 vCPUs (AMD EPYC, Intel Xeon).", "levels of the glass in our DFT code, once with HSE06 and twice with dielectric-dependent PBE0, 6 runs (110 atoms): 239 to 396 s each on 16 vCPUs (AMD EPYC, Intel Xeon).", "melt and quench of the film with PET-MAD, 16 runs (144 atoms): 1,553 to 2,821 s each on 4 vCPUs (AMD EPYC).", "relaxation of the sheet on the film with PET-MAD and D3, 16 runs (180 atoms): 412 to 850 s each on 4 vCPUs (AMD EPYC).", "r²SCAN+rVV10 relaxation of the stack in our DFT code, 16 runs (180 atoms): 55 to 160 s each on 16 vCPUs (AMD EPYC, Intel Xeon)."]}